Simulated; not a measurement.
{"formula": "Hg2GeSiAs4", "space_group": "I-4", "property": "point defect", "of": {"defect": "Si vacancy"}, "method": {"name": "r²SCAN+rVV10 supercell at one k-point, searched from several starting structures in PBEsol, corrected for its size, and set against HSE06's band edges", "program": "VASP 6.6.1, with our DFT code for the band edges and the permittivity, and pydefect 0.10.1 for the correction", "known_error": "This sort of defect wasn't checked systematically, but donors' levels deeper than 0.1 eV were 0.4 eV from measured ones on average, and anion vacancies' 0.6 eV; formation energies were 0.5 eV off for Schottky and Frenkel pairs, nearly all in halides, and a like calculation of neutral oxygen vacancies was 0.8 eV off; those tests had no host whose gap r²SCAN closes."}, "notes": ["At a charge of −2 or above, the vacancy's holes can bond the anions around it in many ways. So further starting structures brought those anions together, or moved one towards the empty site. The most promising new structures, if any, were also relaxed in r²SCAN+rVV10, and count where it finds them clearly lower. A still lower one isn't ruled out."], "caution": "Some of these results are doubtful; see the notes after them.", "values": {"host_band_gap_eV": 0.09, "stable_charges": [0], "transition_levels": [], "formation_energy_with_fermi_level_at_valence_band_top_eV": {"+2": 1.47, "0": 1.04, "-1": 1.39, "-2": 1.89}, "formation_energy_with_fermi_level_in_mid_gap_eV": 1.04, "growth_for_these_energies": {"favours_the_defect": "most", "chemical_potentials_from_elements_at_0_K_eV": {"Si": -0.31}, "in_equilibrium_with": ["the phases into which the crystal would decompose, in its place", "elemental As", "solid SiAs₂ from the Materials Project"]}, "opposite_growth": {"chemical_potentials_from_elements_at_0_K_eV": {"Si": -0.18}, "in_equilibrium_with": ["the phases into which the crystal would decompose, in its place", "solid GeAs₂ from the Materials Project", "solid SiAs₂ from the Materials Project", "solid GeAs from the Materials Project"], "adds_to_formation_energy_eV": 0.13}}, "structure": {"cell": {"a": 5.916, "c": 11.156}, "sites": [["Hg", "2a", 0, 0, 0], ["Hg", "2c", 0, 0.5, 0.25], ["Ge", "2b", 0, 0, 0.5], ["Si", "2d", 0, 0.5, 0.75], ["As", "8g", 0.2171, 0.2558, 0.6277]], "relaxed_in": "r²SCAN+rVV10", "starting_structure": "a calculated one from the Open Quantum Materials Database"}, "ground_state": {"method": "r²SCAN+rVV10", "program": "our DFT code", "energy_above_hull_meV_per_atom": 47, "magnetic_order": "none"}, "notes_on_the_results": {"notes": ["Charges from +2 to −4 were calculated, in a supercell of 48 atoms whose images lie 10.9 Å apart. There, at one mean-value k-point, away from Γ, VASP relaxed 40 defect structures with PBEsol, and then, with r²SCAN+rVV10, the best at each charge that the defect held. A relaxation stops, often at its first step in the second functional, once it is predicted to gain under 4 meV more in the first or 8 meV in the second, and that gain is counted. One that runs out of steps may have up to 50 meV left. The size correction (after Kumagai and Oba) uses a static permittivity of 24, from our DFT code's perturbation theory with r²SCAN. That functional gives this crystal next to no gap, so the permittivity is a rough one, from a coarse k-mesh that avoids the points of high symmetry.", "Aligned by the mean electrostatic potential, HSE06's valence-band top lies 0.12 eV below r²SCAN+rVV10's, and its conduction-band bottom 0.05 eV below r²SCAN+rVV10's, whose gap is 0.02 eV with the supercell's settings. Since its bands meet or nearly do, r²SCAN+rVV10's edges needn't be the same states as HSE06's, so whatever rests on them is rough. Spin–orbit coupling is left out, and may narrow that gap by up to a few tenths of an eV. Unless it is said below, a deep level stays put while those edges move, so its depth changes by that edge's shift.", "The defect is neutral at every Fermi level, with no level in the gap. No positive state was found to be stable in the gap (though the crossing (+2/0) lies only 0.22 eV inside the valence band). No negative state was found to be stable in the gap (though the crossing (0/−1) lies only 0.26 eV inside the conduction band).", "At a charge of 0, one As atom nearby moves 2.1 Å, into the empty site, and then has 3 As at 2.46 to 2.49 Å.", "At a charge of +2 it or the atoms near it can rearrange, but the best such structure that was found misses being stable by 0.44 eV where it comes nearest: one As atom nearby moves 2.0 Å, into the empty site, and then has 3 As at 2.47 Å.", "These energies put the crystal 47 meV per atom above its competing phases of other formulas, so it is taken as level with them, which narrows the chemical potentials' range or fixes them.", "With the Fermi level at the valence-band top, the formation energy is 2.80 eV at a charge of −3 and 3.28 eV at −4. By these runs those charges are never stable, and in a larger cell the defect may not keep them.", "At a charge of 0 it has in effect become As on Si's site beside a vacancy of As. No barrier to that change was calculated, so a plain vacancy may persist, with other levels. Only the nearest neighbours are listed, so longer bonds may be left out.", "The remaining notes are on the crystal's structure and ground state.", "The ground state's bands, in r²SCAN+rVV10, touch or overlap only slightly, and that functional can close a real gap."]}, "run_times": {"this_property": ["Our DFT code, r²SCAN single point, 2 runs (8 atoms): 8 s (4×4×4 k-mesh) and 14 s (200 k-points) on 4 vCPUs (AMD EPYC).", "Our DFT code, r²SCAN single point with band energies, 5 runs (8 atoms): from 7 s (5×5×5 k-mesh, bands at 4 k-points) to 30 s (128 k-points, bands at 98 k-points) on 4 vCPUs (AMD EPYC), summing to 80 s.", "Our DFT code, r²SCAN single point with band energies (8 atoms, 128 k-points, bands at 545 k-points): 30 s on 16 vCPUs (AMD EPYC).", "Our DFT code, HSE06 single point with band energies, 4 runs (8 atoms, 75 k-points, bands at 3 k-points): 66 s to 1.8 min each on 16 vCPUs (AMD EPYC), summing to 5.3 min.", "Our DFT code, r²SCAN DFPT permittivity and Born charges with their ground state (8 atoms, 4×4×4 k-mesh): 3.0 min on 16 vCPUs (AMD EPYC).", "Our DFT code, r²SCAN DFPT Γ-point phonons with their ground state (8 atoms, 4×4×4 k-mesh): 11 min on 16 vCPUs (AMD EPYC).", "pydefect, finite-size charge corrections, 37 runs: 2 to 3 s each on 4 vCPUs (AMD EPYC), summing to 93 s.", "Its runs, timed or not, include those on the perfect crystal, and any on an element, but not those behind its hull of competing phases."]}}